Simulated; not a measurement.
{"formula": "HfNbMnCo", "space_group": "F-43m", "property": "magnetic ground state among collinear orders", "method": {"name": "r²SCAN", "program": "dft", "known_error": "On metals of V to Ni other than oxides and halides in our tests, it told rightly whether a magnet has a net moment or is an antiferromagnet in 82 of 96, made strong magnets' net moments 14% too large on average, and gave moments to 13 of 22 that have no magnetic order. Its competing phases and elements may have used any of our builds. Put on one zero, their energies agreed within 0.13 meV per atom in nine of ten, but about one magnetic run in fifty ended in another state."}, "notes": ["The moments are spins alone, and a site's is that within a sphere whose radius is about 0.4 of its atom's shortest bond.", "The values with spin–orbit coupling rest on a further run, with no atom moved and the spins started along c. All the others leave it out.", "The polarisation is averaged over about 0.1 eV.", "Moments that are too large can reverse the polarisation's sign, as they do in iron.", "r²SCAN puts the magnetic metals Cr, Fe and Co too low in energy beside many of their compounds, so one that has been made can seem unstable, most of all where that element is among its competing phases.", "In our tests r²SCAN made most magnetic metals' net moments too large, a few by over half. A weak moment can be several times too large, and even a large one may not be real."], "caution": "Some of these results are doubtful; see the notes after them.", "structure": {"cell": {"a": 6.21}, "sites": [["Hf", "4a", 0, 0, 0], ["Nb", "4b", 0.5, 0.5, 0.5], ["Mn", "4c", 0.25, 0.25, 0.25], ["Co", "4d", 0.75, 0.75, 0.75]], "relaxed_in": "r²SCAN", "starting_structure": "a calculated one from the Alexandria database"}, "values": {"magnetic_order": "ferromagnetic", "kind_of_order_is_decided_in_this_method": true, "net_moment_μB_per_formula_unit": 1.17, "magnetisation_T": 0.23, "site_moments_μB": {"Hf": -0.07, "Mn": 0.06, "Co": 1.43}, "spin_polarisation_at_fermi_level_percent": 66, "with_spin_orbit": {"sizes_of_spin_moments_μB": {"Co": 1.43}, "net_spin_moment_μB_per_formula_unit": 1.17}, "without_it_on_the_same_k_points": {"sizes_of_spin_moments_μB": {"Co": 1.43}, "net_spin_moment_μB_per_formula_unit": 1.16}, "list_of_orders": [{"order": "parallel spins", "energy_meV_per_magnetic_atom": 0}, {"order": "spins opposed in 1/4 of the Co–Co pairs at 4.39 Å and half at 6.21 Å", "energy_meV_per_magnetic_atom": 40}, {"order": "spins opposed in 2/3 of the Co–Co pairs at 4.39 Å and none at 6.21 Å", "energy_meV_per_magnetic_atom": 42}, {"order": "spins opposed in 2/3 of the Co–Co pairs at 4.39 Å and 1/3 at 6.21 Å", "energy_meV_per_magnetic_atom": 54}]}, "ground_state": {"method": "r²SCAN", "program": "dft", "energy_above_hull_meV_per_atom": 124}, "notes_on_the_results": {"notes": ["By their coarse meshes of k-points, the list's energies can be several meV off.", "This is the lowest state found from 11 collinear starts. The list's distances and energies, per Co, are from rougher runs with fewer k-points, on the structure relaxed from parallel spins. With the full k-points, and relaxed only where that promised a gain, the best other state (spins opposed in 2/3 of the pairs at 4.39 Å and none at 6.21 Å) lies 41 meV per Co higher. The list leaves out further states, from +61 up."]}}